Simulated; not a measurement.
{"formula": "KSmGeSe4", "space_group": "P2_1", "property": "band gap under pressure", "method": {"name": "r²SCAN+rVV10, from cells of slightly less and more volume with the shape and atoms relaxed, at 0 K", "program": "our DFT code", "known_error": "In our tests of r²SCAN on nine mostly stiff crystals without moments, the gap's dE/d ln V was on average 1.0 eV from the measured one and its dE/dP 7 meV per GPa, though a soft crystal's error per GPa can be many times that; none of those tests used our PAW files with 4f in the core."}, "notes": ["With 4f held in the core, the band edges are those of the other electrons, and the real crystal may have a 4f level between them.", "The remaining notes are on the crystal's structure and ground state.", "Sm is calculated as trivalent, with its 4f electrons held in the core, so their moment and levels are left out. Its PAW file is pslibrary's, regenerated with an added f projector that was set by agreement with VASP.", "Sm's empty 4f level may really lie below the conduction band, and narrow the gap.", "The gap in r²SCAN+rVV10 is usually too narrow, unless a real 4f level lies inside it."], "caution": "Some of these results are doubtful; see the notes after them.", "values": {"gap_slope_with_pressure_meV_per_GPa": null, "gap_slope_with_log_volume_eV": null, "least_direct_gap_slope_with_log_volume_eV": 0.66, "hydrostatic_bulk_modulus_GPa": 24.7}, "structure": {"cell": {"a": 6.784, "b": 6.999, "c": 8.839, "beta": 107.94}, "sites": [["K", "2a", 0.249, 0, 0.4393], ["Sm", "2a", 0.2693, 0.0051, 0.9466], ["Ge", "2a", 0.2804, 0.472, 0.1801], ["Se", "2a", 0.0696, 0.4095, 0.9189], ["Se", "2a", 0.08, 0.4677, 0.3505], ["Se", "2a", 0.4651, 0.7302, 0.7702], ["Se", "2a", 0.4897, 0.7469, 0.2144]], "relaxed_in": "r²SCAN+rVV10", "starting_structure": "a measured one from the Crystallography Open Database"}, "ground_state": {"method": "r²SCAN+rVV10", "program": "our DFT code", "energy_above_hull_meV_per_atom": 0, "band_gap_eV": 2.03, "magnetic_order_without_4f_moments": "none"}, "notes_on_the_results": {"notes": ["With 2% less and more volume (steps of 0.02 in ln V), and the shape and atoms relaxed, the pressure changes by +0.52 and −0.46 GPa, which is a bulk modulus of 24.7 GPa. Each 1% of volume changes a by 0.23%, b by 0.26% and c by 0.47%, and the angles too.", "The r²SCAN+rVV10 gap changes by −33 meV when squeezed and by +20 meV when stretched. Those make no single slope, as the bottom of the conduction bands moves to another k-point when stretched. The squeezed side alone gives a dE/d ln V of 1.64 eV and the stretched side 1.01, and neither counts as a result.", "The least direct gap changes by −13 meV when squeezed and by +13 meV when stretched, so its dE/d ln V is 0.66 eV and its dE/dP is −26.9 meV per GPa.", "A slope of under 1 eV in the volume is within the method's error, so even its sign is unsure."]}, "run_times": {"this_property": ["Our DFT code, r²SCAN+rVV10 relaxation in a fixed cell, 7 runs (14 atoms, 96 k-points): from 27 s (3 steps) to 50 s (5 steps) on 16 vCPUs (AMD EPYC), summing to 4.5 min.", "Our DFT code, r²SCAN+rVV10 single point with band energies, 3 runs (14 atoms, 24 k-points): from 13 s (bands at 40 k-points) to 17 s (bands at 58 k-points) on 16 vCPUs (AMD EPYC), summing to 45 s.", "Together these used 84 vCPU-minutes."]}}